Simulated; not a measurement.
{"material": "amorphous Hf₈₅La₁₅ oxide", "nominal_atomic_percent": {"Hf": 29.06, "La": 5.13, "O": 65.81}, "how_its_cells_were_made": "The learned potential PET-MAD-S 1.6 cooled 6 melts of about 100 atoms (starting temperature 4300 to 4500 K) at 94 to 98 K/ps, with its pressure corrected to DFT's, to 45% of their starting temperature, and then to 300 K in a few ps. VASP, in r²SCAN+rVV10 without spin, then relaxed each glass's atoms and volume at 0 K. Springs kept the hot anions from pairing. So fast a quench leaves more disorder than a real glass has, and the composition may really crystallise or unmix.", "cell": "Number 3 of 6. One cell's values scatter about the glass's.", "atoms_in_the_cell": {"Hf": 29, "La": 6, "O": 67}, "structure": {"method": "A learned potential's quench, last relaxed in r²SCAN+rVV10 by our DFT code.", "cubic_cell_side_angstrom": 11.008, "positions_angstrom": {"Hf": [[10.65, 7.94, 8.38], [7.04, 9.61, 1.44], [1.94, 7.62, 0.24], [8.1, 8.3, 4.64], [9.71, 5.49, 2.25], [7.63, 5.68, 7.44], [0.05, 5.27, 5.85], [0.62, 2.67, 10.79], [4.87, 0.23, 6.99], [3.33, 1.79, 9.62], [8.83, 4.49, 10.33], [1.23, 0.23, 1.6], [4.9, 5.14, 10.87], [8.04, 3.42, 4.39], [7.08, 9.01, 7.62], [10.54, 0.19, 4.77], [7.8, 7.37, 10.28], [6.54, 0.23, 4.32], [2.03, 5.29, 8.81], [4.75, 9.85, 9.84], [9.4, 10.6, 10.0], [0.84, 8.32, 5.41], [1.46, 10.8, 7.66], [4.1, 8.83, 2.42], [2.93, 0.4, 4.48], [2.29, 6.21, 3.47], [10.5, 8.57, 2.11], [0.79, 3.29, 3.44], [5.91, 5.69, 3.4]], "La": [[10.02, 2.57, 7.42], [4.43, 3.49, 5.97], [4.34, 7.11, 6.21], [4.86, 2.22, 1.86], [9.0, 1.67, 1.72], [6.78, 1.92, 9.45]], "O": [[10.53, 10.61, 2.66], [7.8, 3.09, 0.28], [7.8, 0.2, 0.3], [10.68, 0.74, 0.03], [6.69, 5.57, 10.28], [2.84, 10.5, 2.61], [8.82, 0.89, 8.72], [7.03, 1.88, 3.13], [3.34, 10.8, 8.7], [7.87, 5.09, 3.14], [5.54, 10.65, 2.41], [7.95, 3.91, 8.47], [6.12, 3.95, 4.42], [0.23, 5.41, 3.73], [6.39, 8.87, 10.57], [0.42, 4.78, 7.74], [1.46, 8.69, 7.37], [2.19, 3.67, 9.93], [3.31, 6.24, 10.25], [8.09, 7.53, 6.49], [1.12, 1.25, 3.88], [10.54, 7.15, 6.55], [0.29, 6.87, 1.27], [6.13, 1.47, 5.92], [2.29, 4.31, 2.71], [5.9, 7.97, 2.02], [6.36, 7.28, 4.55], [3.35, 5.2, 7.45], [6.65, 7.24, 8.47], [4.96, 9.08, 7.51], [10.17, 3.15, 9.57], [3.57, 9.01, 0.22], [9.21, 7.38, 3.17], [8.91, 8.82, 0.63], [7.23, 9.9, 5.78], [10.89, 0.59, 6.7], [2.99, 0.92, 6.45], [0.05, 9.86, 8.99], [3.08, 7.09, 1.82], [10.0, 9.27, 5.08], [4.07, 5.54, 4.36], [4.72, 3.23, 10.55], [4.69, 2.07, 8.09], [0.96, 8.04, 3.44], [4.73, 10.52, 5.0], [2.43, 1.44, 0.45], [5.15, 4.79, 1.75], [10.45, 4.26, 0.71], [8.72, 8.88, 8.93], [0.96, 6.99, 9.52], [7.9, 9.93, 3.28], [9.16, 6.34, 9.05], [5.94, 5.26, 6.68], [1.78, 6.45, 5.5], [1.38, 1.49, 8.9], [0.42, 2.17, 1.77], [6.3, 10.79, 8.5], [9.7, 3.51, 3.17], [4.88, 0.63, 10.66], [3.86, 2.07, 3.89], [0.94, 9.36, 0.77], [8.96, 4.57, 5.93], [3.5, 8.1, 4.16], [8.64, 6.12, 0.65], [0.68, 3.4, 5.46], [9.03, 1.53, 4.83], [1.46, 10.22, 5.33]]}}, "density": {"method": "The volume that VASP's r²SCAN+rVV10 gave after the learned potential's quench.", "known_error": "It was 4% from the measured density (root mean square) in 45 oxide glasses and dense films.", "g_per_cm3": 8.82}, "thermal_conductivity": {"method": "Calculated by the harmonic theory of Allen and Feldman, in r²SCAN+rVV10 without spin, by our plane-wave PAW DFT code. That relaxed the cell's atoms again at its volume, to 0.003 eV/Å, and found its force constants by perturbation theory, at 500 eV and Γ. They were interpolated to 4×4×4 wavevectors, with the long-ranged forces of the Born charges. A mode's diffusivity sums its couplings to the others by the heat flux, and we gave that sum's delta function a Gaussian's standard deviation of 1 meV, which is four spacings of the lower half of the modes. The modes have Bose–Einstein statistics, and the structure is frozen at every temperature. Anharmonicity, the long free paths of sound waves, any electrons' heat and a film's interfaces are left out.", "known_error": "It usually reads low, and it failed its check on films. For about 55 bulk oxide glasses at room temperature, it gave a median 0.8 of the measured value, and 0.65 to 1.1 for eight in ten. About a quarter of those were measured as diffusivities, which we multiplied by our own heat capacities. For 19 oxide and nitride films the median was 0.8 too, but that range was 0.5 to 1.6, and it predicted the changes between one laboratory's films no better than assuming none. In–Zn and In–Ga–Zn oxides read 0.45 to 0.75, and no oxide of Hf or Zr could be checked. Other temperatures are nearly unchecked, and the cold values can be much lower still, as Si₃N₄'s was at 100 K.", "at_300_k_w_per_m_k": 0.816, "along_x_y_and_z_at_300_k_w_per_m_k": [0.772, 0.83, 0.845], "by_temperature_w_per_m_k": {"100 K": 0.415, "150 K": 0.565, "200 K": 0.677, "250 K": 0.758, "300 K": 0.816, "400 K": 0.887, "500 K": 0.927, "600 K": 0.95}}, "dielectric_response": {"method": "Perturbation theory in r²SCAN+rVV10 by our DFT code, on a shifted 2×2×2 mesh, with the ions' part from the harmonic modes at Γ. One soft mode can dominate that part in a cell.", "known_error": "These weren't themselves checked against measurements. In 356 oxide cells both constants were a median 2% above those of a method in VASP, whose static constant erred by about 25% against measured oxides. That one was 1.6 to 1.8 times too high for five of nine films with much La or Zr, and only 0.4 to 0.6 of the four highest measured constants, those of Nb₂O₅, SrTa₂O₆, LaLuO₃ and a bismuth borate.", "electronic_dielectric_constant": 4.32, "static_dielectric_constant": 22.3, "mean_born_charges_e": {"Hf": 4.91, "La": 4.29, "O": -2.51}}, "run_times": ["r²SCAN+rVV10 relaxation, perturbation theory with a field and Allen–Feldman sums in our DFT code (102 atoms): 1,034 s on 16 vCPUs (AMD EPYC)."]}